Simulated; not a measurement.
{"formula": "Mg3HfZr2N6", "space_group": "C2/m", "property": "Raman spectrum", "method": {"name": "harmonic modes at Γ, from force constants, Born charges and Raman tensors by perturbation theory in r²SCAN, with Placzek's formula for a powder's areas at 532 nm and 300 K, off resonance", "program": "The DFT code, with our own scripts for the modes, their symmetries and their areas", "known_error": "In our tests on 40 insulators, half of 110 measured Raman lines were met within 1.4%, and nine in ten within 7%; the line of largest area was the one that is measured strongest in 8 of 10 crystals (whose spectra we took from memory), and no efficiency was set against a measured one."}, "notes": ["Strongest means of largest area. Widths aren't calculated, and a narrow line may stand taller.", "Only a few kinds of bond are examined in naming a mode's motion, so it may also stretch others.", "The values leave out spin–orbit coupling.", "The remaining notes are on the crystal's structure and ground state.", "The gap in r²SCAN is typically 20 to 30% too narrow, by our tests."], "caution": "Some of these results are doubtful; see the notes after them.", "values": {"lines_allowed_by_symmetry": 15, "strongest_line_cm-1": 648, "strongest_line_percent_of_area": 78, "strongest_line_efficiency_1e-9_per_cm_per_sr": 1300, "total_efficiency_1e-9_per_cm_per_sr": 1700, "lines": [{"frequency_cm-1": 144, "symmetry": "Bg", "area_percent_of_strongest": "<1", "kinetic_energy_and_motion": "Zr 94%"}, {"frequency_cm-1": 154, "symmetry": "Ag", "area_percent_of_strongest": "<1", "kinetic_energy_and_motion": "Zr 83%"}, {"frequency_cm-1": 229, "symmetry": "Bg", "area_percent_of_strongest": "<1", "kinetic_energy_and_motion": "Mg 93%"}, {"frequency_cm-1": 253, "symmetry": "Ag", "area_percent_of_strongest": "<1", "kinetic_energy_and_motion": "Zr 64%, Mg 34%"}, {"frequency_cm-1": 297, "symmetry": "Ag", "area_percent_of_strongest": "<1", "kinetic_energy_and_motion": "Mg 86%"}, {"frequency_cm-1": 355, "symmetry": "Ag", "area_percent_of_strongest": "<1", "kinetic_energy_and_motion": "Mg 50%, N 27%, Zr 23%"}, {"frequency_cm-1": 381, "symmetry": "Bg", "area_percent_of_strongest": "<1", "kinetic_energy_and_motion": "N 99%; stretches Zr–N"}, {"frequency_cm-1": 424, "symmetry": "Ag", "area_percent_of_strongest": "<1", "kinetic_energy_and_motion": "N 74%, Zr 17%; stretches Zr–N"}, {"frequency_cm-1": 453, "symmetry": "Ag", "area_percent_of_strongest": "<1", "kinetic_energy_and_motion": "N 99%; stretches Zr–N"}, {"frequency_cm-1": 466, "symmetry": "Bg", "area_percent_of_strongest": "<1", "kinetic_energy_and_motion": "N 99%; stretches Hf–N and Zr–N"}, {"frequency_cm-1": 475, "symmetry": "Ag", "area_percent_of_strongest": 13, "kinetic_energy_and_motion": "N 100%; stretches Zr–N"}, {"frequency_cm-1": 475, "symmetry": "Bg", "area_percent_of_strongest": 13, "kinetic_energy_and_motion": "N 100%"}, {"frequency_cm-1": 608, "symmetry": "Ag", "area_percent_of_strongest": "<1", "kinetic_energy_and_motion": "N 94%"}, {"frequency_cm-1": 648, "symmetry": "Ag", "area_percent_of_strongest": 100, "kinetic_energy_and_motion": "N 100%; stretches Zr–N"}, {"frequency_cm-1": 655, "symmetry": "Ag", "area_percent_of_strongest": "<1", "kinetic_energy_and_motion": "N 96%; stretches Hf–N"}], "optical_modes_by_where_symmetry_allows_them": {"Raman": "10Ag + 5Bg", "infrared": "6Au + 12Bu"}, "mean_electronic_permittivity": 7.52}, "structure": {"cell": {"a": 13.804, "b": 3.203, "c": 6.319, "beta": 102.13}, "sites": [["Mg", "2a", 0, 0, 0], ["Mg", "4i", 0.3338, 0, 0.6666], ["Hf", "2c", 0, 0, 0.5], ["Zr", "4i", 0.3335, 0, 0.1674], ["N", "4i", 0.1631, 0, 0.5884], ["N", "4i", 0.1691, 0, 0.0769], ["N", "4i", 0.4979, 0, 0.2587]], "relaxed_in": "r²SCAN", "starting_structure": "a calculated one from the Alexandria database"}, "ground_state": {"method": "r²SCAN", "program": "dft", "energy_above_hull_meV_per_atom": 13, "magnetic_order": "none"}, "notes_on_the_results": {"notes": ["In the vibration at 648 cm⁻¹, with the largest move of an atom taken as 0.1 Å, the first-order changes of length include +0.04 Å for Hf–N (2.20 to 2.21 Å long), +0.05 to +0.06 Å for Zr–N (2.22 Å long) and −0.07 to −0.04 Å for Mg–N (2.27 to 2.30 Å long, and changing most at 2.27).", "For the three strongest lines, the sites with at least 15% of the kinetic energy are: N2 (36%), N1 (34%) and N3 (29%) in the Ag line at 648 cm⁻¹; N3 (39%), N1 (33%) and N2 (29%) in the Ag line at 475 cm⁻¹; N3 (47%), N1 (29%) and N2 (24%) in the Bg line at 475 cm⁻¹. An element's sites are numbered in the structure's order.", "With a least direct gap of only 1.79 eV in r²SCAN, the Raman strengths are rough, and in our test a gap of 1.2 eV gave ZnO the wrong strongest line. They grow fast as a gap narrows, so any error in the gap shows in them, and a laser of 2.33 eV that is near the real gap, or above it, gives other strengths, by resonance.", "A separate calculation of its harmonic spectrum, by frozen waves, found no imaginary mode at its own wavevectors."]}, "run_times": {"this_property": ["r²SCAN DFPT Γ-point phonons, permittivity and Born charges with their ground state (12 atoms, 120 k-points, further k-points of its own for the field's response): 66 s on 16 vCPUs (Intel Xeon).", "r²SCAN DFPT Raman tensors and χ⁽²⁾ with their ground state (12 atoms, 196 k-points, 1,183-point k-mesh for the density and further k-points of its own for the field's response): 3.7 min on 16 vCPUs (Intel Xeon).", "Together these used 76 vCPU-minutes."]}}